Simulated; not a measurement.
{"property": "energy of a planar fault", "host": "Cu3Pt", "host_structure": "L1₂", "fault": "complex stacking fault on (1 1 1), with a shift of 1/6[1 1 -2]", "series": ["The complex stacking fault on (1 1 1), with a shift of 1/6[1 1 -2] in L1₂ crystals", "Planar faults in L1₂ Cu3Pt"], "definition": "The energy is the excess over the perfect crystal, for each unit of the fault's area.", "method": "r²SCAN, with plane waves and PAW, in a periodic cell of 44 atoms with no vacuum, and one fault in its 23 Å. The learned potential PET-MAD relaxed 4 shaken starts, and 4 in cells doubled in the plane. r²SCAN relaxed the ideal structure, the potential's lowest and a shake of the best, with the atoms and the cell's third vector free. No atom was added or removed. The plane waves faded out smoothly about a cutoff of 570 eV, with Gaussian smearing of 0.2 eV, and energies are taken to zero width. It was relaxed on 8×8×2 (generalised) k-points, and its energy is on 16×16×4 (generalised). The DFT code's search for lower electronic states ran on each final structure, on the coarser mesh, and included magnetic ones. PBEsol, RPBE and LDA repeated it as single points on r²SCAN's structures, at 360, 360 and 360 eV. The structures were scaled by 0.995 for PBEsol, 1.022 for RPBE and 0.985 for LDA, which brings the pure host to that functional's own volume. There is no spin–orbit coupling, and no vibration or temperature. Neighbours are listed out to 3.18 Å, or to 1.22 times the nearest one's distance if that is more.", "known_errors": "This method missed its check against measurements. On 15 faults in eight ordered metals the median error was 41% (57 mJ/m²), 13 were too high, seven of them twofold or more, and only 52 of 75 pairs were in the right order. Cells half as long again moved 14 faults' energies by 1.2 mJ/m² (0.5%) on average, and at most by 9 (2.5%). A search with about three times the starts changed none of 19 boundaries drawn at random. A metal's expansion is an estimate, corrected by the finer mesh's stress and a guessed stiffness, and can differ by 0.05 Å from its relaxed structure's.", "fault_energy_mJ_per_m2": {"r2SCAN": 137, "PBEsol": 120, "RPBE": 104, "LDA": 130}, "agreement": "The methods agree on the sign. They span 33, or 27% of their mean size.", "at_the_fault_r2SCAN": {"energy_for_each_cell_of_the_plane_meV": 201.3, "area_of_that_cell_ang2": 23.5, "on_the_coarser_mesh_mJ_per_m2": 139, "expansion_along_the_normal_ang": 0.02, "nearest_inequivalent_atoms": [{"element": "Pt", "height_ang": -5.32, "neighbours_ang": "3 Cu at 2.599, 9 Cu at 2.605", "bader_charge_e": -0.68}, {"element": "Cu", "height_ang": -5.31, "neighbours_ang": "1 Cu at 2.596, 4 Cu at 2.603, 3 Pt at 2.605, 3 Cu at 2.608, 1 Pt at 2.611", "bader_charge_e": 0.23}, {"element": "Cu", "height_ang": -3.19, "neighbours_ang": "1 Pt at 2.591, 1 Pt at 2.600, 6 Cu at 2.604, 2 Pt at 2.605, 2 Cu at 2.617", "bader_charge_e": 0.23}, {"element": "Pt", "height_ang": -3.18, "neighbours_ang": "7 Cu at 2.605, 4 Cu at 2.611, 1 Cu at 2.623", "bader_charge_e": -0.68}, {"element": "Pt", "height_ang": -1.08, "neighbours_ang": "2 Cu at 2.586, 1 Cu at 2.591, 2 Cu at 2.596, 4 Cu at 2.607, 2 Cu at 2.624, 1 Pt at 2.726", "bader_charge_e": -0.63}, {"element": "Cu", "height_ang": -1.06, "neighbours_ang": "1 Cu at 2.572, 1 Pt at 2.586, 1 Cu at 2.588, 2 Cu at 2.602, 2 Pt at 2.609, 1 Cu at 2.610, 1 Cu at 2.617, 1 Cu at 2.622, 1 Pt at 2.624, 1 Cu at 2.656", "bader_charge_e": 0.22}, {"element": "Cu", "height_ang": -1.03, "neighbours_ang": "2 Cu at 2.572, 2 Cu at 2.588, 2 Pt at 2.605, 2 Cu at 2.622, 1 Pt at 2.623, 3 Cu at 2.636", "bader_charge_e": 0.2}, {"element": "Cu", "height_ang": 1.06, "neighbours_ang": "2 Cu at 2.572, 2 Cu at 2.588, 2 Pt at 2.605, 2 Cu at 2.622, 1 Pt at 2.623, 3 Cu at 2.636", "bader_charge_e": 0.2}]}, "starts_on_the_coarser_mesh_r2SCAN": [{"start": "the ideal structure", "atoms": 44, "energy_mJ_per_m2": 139, "sideways_move_from_the_ideal_ang": 0.12, "ended": "as the one given"}, {"start": "the potential's lowest", "atoms": 44, "energy_mJ_per_m2": 139, "sideways_move_from_the_ideal_ang": 0.13}, {"start": "a shake of the best", "atoms": 44, "energy_mJ_per_m2": 139, "sideways_move_from_the_ideal_ang": 0.12}], "perfect_crystal_r2SCAN": {"space_group": "Pm-3m (221)", "unstrained_cell_to_which_the_indices_refer": {"a_ang": 3.684, "b_ang": 3.684, "c_ang": 3.684, "alpha": 90.0, "beta": 90.0, "gamma": 90.0}, "bulk_modulus_at_fixed_shape_and_sites_GPa": 189, "atoms": [{"element": "Cu", "neighbours_ang": "8 Cu at 2.605, 4 Pt at 2.605", "bader_charge_e": 0.23}, {"element": "Pt", "neighbours_ang": "12 Cu at 2.605", "bader_charge_e": -0.68}]}, "structure_r2SCAN": {"space_group": "C2/m (12)", "cell_ang": [[5.21, 0.0, 0.0], [2.605, 4.512, 0.0], [-1.202, 2.314, 23.419]], "atoms_ang": ["Cu 3.852 3.727 1.050", "Cu 5.154 1.472 1.050", "Cu 6.455 3.727 1.052", "Pt 2.549 1.472 1.051", "Cu 3.850 0.719 3.176", "Cu 2.548 2.975 3.176", "Cu 1.245 0.719 3.177", "Pt 5.152 2.974 3.181", "Cu 1.247 2.222 5.305", "Cu 5.152 4.481 5.305", "Cu 3.848 2.222 5.304", "Pt 2.547 4.478 5.303", "Cu 3.852 3.732 7.423", "Cu 5.158 1.470 7.423", "Cu 6.458 3.729 7.428", "Pt 2.554 1.475 7.438", "Cu 6.478 5.241 9.564", "Cu 2.568 2.990 9.564", "Cu 3.857 5.234 9.587", "Pt 5.154 2.976 9.537", "Cu 0.025 1.521 11.702", "Cu 3.935 3.772 11.702", "Cu 2.646 1.528 11.679", "Pt 1.349 3.786 11.729", "Cu 2.651 3.030 13.843", "Cu 6.555 5.293 13.843", "Cu 5.254 3.034 13.838", "Pt 3.949 5.288 13.828", "Cu 5.256 4.540 15.961", "Cu 1.350 2.281 15.961", "Cu 2.655 4.541 15.962", "Pt 3.956 2.284 15.963", "Cu 2.653 6.043 18.090", "Cu 3.955 3.787 18.090", "Cu 5.258 6.043 18.089", "Pt 1.351 3.788 18.085", "Cu 2.651 3.035 20.216", "Cu 1.349 5.290 20.216", "Cu 0.048 3.035 20.214", "Pt 3.953 5.290 20.215", "Cu 5.255 4.538 22.342", "Cu 1.348 2.282 22.342", "Cu 2.650 4.538 22.342", "Pt 3.953 2.282 22.342"]}, "run_times": ["r²SCAN relaxation of the perfect crystal, in the DFT code (4 atoms): 32 s on 8 vCPUs (AMD EPYC).", "a search of a boundary's structures on the learned potential PET-MAD (44 atoms): 69 s on 16 vCPUs (AMD EPYC).", "r²SCAN relaxation of a fault, with single points of it and of the perfect crystal, in the DFT code (44 atoms): 2,947 s on 16 vCPUs (AMD EPYC 9755).", "PBEsol search for the perfect crystal's volume, in the DFT code (4 atoms): 16 s on 8 vCPUs (Intel Xeon).", "PBEsol single points on r²SCAN's structures, in the DFT code (44 atoms): 606 s on 16 vCPUs (Intel Xeon).", "RPBE search for the perfect crystal's volume, in the DFT code (4 atoms): 22 s on 8 vCPUs (Intel Xeon).", "RPBE single points on r²SCAN's structures, in the DFT code (44 atoms): 486 s on 16 vCPUs (AMD EPYC 9755).", "LDA search for the perfect crystal's volume, in the DFT code (4 atoms): 14 s on 8 vCPUs (Intel Xeon).", "LDA single points on r²SCAN's structures, in the DFT code (44 atoms): 383 s on 16 vCPUs (AMD EPYC)."]}